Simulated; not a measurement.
{"formula": "SrCPH6I3", "space_group": "Pm", "property": "refractive index and optical absorption", "method": {"name": "r²SCAN by independent particles, moved to HSE06's gap, without excitons, local fields, phonons or spin–orbit coupling", "program": "dft", "known_error": "In our tests on 54 crystals with direct gaps over 1.2 eV, it missed the refractive index measured below the gap by 3% on average, while Abbe numbers were about a quarter too high, and absorption near the edge was often only half the measured."}, "notes": ["If p, d or f levels of I form a band edge, spin–orbit coupling mixes them, which can brighten a weak or forbidden transition, though not one that parity forbids, and can shrink the spread between polarisations.", "The onsets rest on HSE06's gap, which is too narrow in such halides, and leave out excitons, which lower a real edge and so take back part of that error. In our tests on five, that gap lay from 1.5 eV under the measured edge of absorption to 0.3 above it.", "The remaining notes are on the crystal's structure and ground state.", "The gap in r²SCAN is typically 20 to 30% too narrow, by our tests.", "With spin–orbit coupling a gap in r²SCAN is usually too narrow, so it needn't be nearer the real one than the gap without."], "caution": "Some of these results are doubtful; see the notes after them.", "structure": {"cell": {"a": 6.52, "b": 6.556, "c": 6.51, "beta": 93.92}, "sites": [["Sr", "1a", 0, 0, 0], ["C", "1b", 0.408, 0.5, 0.5825], ["P", "1b", 0.5967, 0.5, 0.3965], ["H", "1b", 0.4861, 0.5, 0.736], ["H", "1b", 0.5039, 0.5, 0.1968], ["H", "2c", 0.3128, 0.3638, 0.5621], ["H", "2c", 0.7231, 0.327, 0.419], ["I", "1a", 0.011, 0, 0.5025], ["I", "1a", 0.5001, 0, 0.0266], ["I", "1b", 0.9802, 0.5, 0.0019]], "relaxed_in": "r²SCAN", "starting_structure": "a calculated one from the Alexandria database"}, "values": {"refractive_index_at_long_wavelengths": 1.8, "electronic_permittivity": 3.24, "refractive_index_at_589_nm": 1.85, "refractive_index_at_589_nm_by_polarisation": {"at 26° from c": 1.83, "along b": 1.85, "at 22° from a": 1.86}, "birefringence_at_long_wavelengths": 0.033, "birefringence_at_589_nm": 0.037, "abbe_number": 24, "onset_of_direct_absorption_at_1_per_μm_eV": 5.06, "onset_above_band_gap_eV": 0.41, "onset_of_direct_absorption_at_10_per_μm_eV": 5.42, "direct_absorption_at_589_nm_per_μm": 0, "efficiency_of_an_ideal_solar_cell_0.5_μm_thick_by_direct_absorption_percent": 0.0}, "ground_state": {"method": "r²SCAN", "program": "dft", "energy_above_hull_meV_per_atom": 1, "magnetic_order": "none"}, "notes_on_the_results": {"notes": ["Every transition is moved up by 0.52 eV, which makes the least direct gap 4.86 eV, as in HSE06. The band gap in HSE06 is 4.66 eV, and without phonons nothing is absorbed between the two.", "The transition across r²SCAN's least direct gap, at Γ, is weak: its Kane energy 2|p|²/m is 0.22 eV, as a mean over polarisations. The first transition at that point whose mean Kane energy is 1 eV or more lies 0.12 eV higher.", "Some polarisation reaches 1 per μm at 5.01 eV, and at 5.18 eV all of them do, a spread of 0.17 eV. The first polarisation lies along b and the last at 25° from c, 90° apart.", "Up to 12 eV, the mean ε₂, smoothed by 0.1 eV, has peaks of 5.3 at 5.9 eV, 5.2 at 6.6 eV, 4.3 at 7.7 eV and 3.2 at 10.4 eV.", "Spin–orbit coupling, which is left out, narrows the least direct gap by 0.29 eV, and may move the onsets by as much."]}, "run_times": {"this_property": ["HSE06 single point with band energies (12 atoms, 3×3×3 k-mesh, bands at 8 k-points): 12 s on 16 vCPUs (Intel Xeon).", "r²SCAN single point with independent-particle optics (12 atoms, 72 k-points, 36-point k-mesh for the optics, 95 bands, k·p interpolation between the k-points): 32 s on 4 vCPUs (AMD EPYC).", "r²SCAN single point with independent-particle optics (12 atoms, 72 k-points, 1 k-point for the optics, 32 empty bands): 16 s on 4 vCPUs (AMD EPYC).", "Together these used 6.4 vCPU-minutes."]}}